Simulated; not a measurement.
{"formula": "Sc2Ni3Si", "space_group": "R-3m", "property": "optical response and colour of a metal", "method": {"name": "r²SCAN", "program": "dft", "known_error": "In our tests on 21 metals, its reflectance near 633 nm missed the measured one by 4 percentage points in the median, but by 19 to 28 in copper, TiN and AuAl₂, and in an earlier test by 38 in VN."}, "notes": ["The spectrum is that of independent particles, without local fields or spin–orbit coupling. The free electrons' damping isn't calculated, but taken as 0.1 eV. The transitions between bands are smeared by 0.1 eV, and their lifetimes, which would smooth peaks and dips, are left out.", "A reflectance is a flat surface's at normal incidence, and the colour is that of its mirror reflection in daylight. They and ε are means over polarisations. The film is free-standing and has that mean ε, and the sunlight is AM1.5G. The sphere is far smaller than the wavelength, and a value for a range is a mean over photon energy. The dip is the lowest clear local minimum from 390 to 750 nm, and its place is only rough.", "The lowest plasmon is taken as the first energy at which ε₁ rises through zero with an ε₂ under 2, or under 5 if that zero is sharp. The strongest peak of energy loss can lie far higher. Over 8 eV ε₁ often grazes zero, so the plasmon can be many eV wide, and another zero could have counted. Its energy hasn't been tested against measurement."], "caution": "The crystal's structure or ground state is in some doubt; see the notes after the results.", "values": {"unscreened_plasma_energy_of_free_electrons_eV": 4.51, "least_unscreened_plasma_energy_over_polarisations_eV": 3.67, "polarisation_of_plasmon_and_onset": "along c", "lowest_plasmon_eV": 16.83, "interband_onset_eV": null, "reflectance_percent": {"450 nm": 45, "550 nm": 52, "633 nm": 56, "650 nm": 59}, "permittivity_at_633_nm": {"ε1": -4.7, "ε2": 15}, "dip_in_reflectance": {"wavelength_nm": 400, "reflectance_percent": 42}, "interband_ε2": {"0.5 eV": 85, "0.75 eV": 54, "1 eV": 30, "1.25 eV": 25, "1.5 eV": 23, "2 eV": 14, "3 eV": 11, "5 eV": 7.5}, "plasmonic_quality_−ε1/ε2_at_633_nm": 0.32, "colour_CIELAB": {"L*": 77, "a*": -1, "b*": 7, "C*": 7}, "sunlight_absorbed_by_an_opaque_piece_percent": 39, "daylight_through_a_10_nm_film_percent": 30, "width_of_hyperbolic_range_eV": 0.0, "absorption_of_a_small_sphere_in_water_um2_per_um3": {"400 to 700 nm": 20, "700 to 1350 nm": 4.6}, "mean_interband_ε2_from_800_to_2500_nm": 40}, "structure": {"cell": {"a": 4.957, "c": 11.525}, "sites": [["Sc", "6c", 0, 0, 0.3752], ["Ni", "9d", 0.5, 0, 0.5], ["Si", "3a", 0, 0, 0]], "relaxed_in": "r²SCAN", "starting_structure": "a calculated one from the Alexandria database"}, "ground_state": {"method": "r²SCAN", "program": "dft", "energy_above_hull_meV_per_atom": 23, "magnetic_order": "none"}, "notes_on_the_results": {"notes": ["The free electrons' plasma energy is 4.51 eV (3.7 across c and 5.8 along c). The plasmon is given for light polarised along c, where the crystal conducts best. That polarisation's ε₁ first rises through zero at 2.71 eV, but with an ε₂ of 9.2 that is too damped to count as a plasmon. The lowest zero that is sharp, or has little loss, is the plasmon at 16.83 eV.", "Up to 8 eV, the mean ε₂ of the transitions between bands has local peaks of 13 at 3.3 eV and 6.1 at 7.2 eV. For light polarised along c, the ε₂ of the transitions between bands is already over 1 at 0.3 eV, the lowest energy that is looked at, so no onset is given. A clear window, in which it stays under 1 just above the plasmon, is looked for only where the plasmon lies under 5 eV.", "At 633 nm, depending on the polarisation, it reflects 58% across c and 50% along c, a contrast of 8 points.", "The absorption of a small sphere of it in water has no strong, clear peak between 0.5 and 5 eV, but rises to 65 μm² per μm³ by 5 eV. The sphere's plasmon needs ε₁ near −3.5 and a small ε₂.", "From 6.36 eV to 6.65 eV, ε₁ is negative for one polarisation and positive for another, and that is the widest of several such stretches. But to count as hyperbolic it has to be larger in size than ε₂ in both, and no such range is 0.05 eV wide. Within that stretch it comes nearest at 6.56 eV, where ε is 0.44 + 5.9i across c and −1.3 + 4.1i along c.", "The remaining notes are on the crystal's structure and ground state.", "The crystal lies 23 meV per atom above another structure of this formula, one built by analogy with a form of Sc₂Fe₃Si, in space group P6_3/mmc."]}, "run_times": {"this_property": ["r²SCAN single point with independent-particle optics (6 atoms, 9×9×9 k-mesh, 94 bands, k·p interpolation between the k-points): 55 s on 4 vCPUs (Intel Xeon)."]}}